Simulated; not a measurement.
{"formula": "Nb2V3W6", "space_group": "C2/m", "property": "relaxed structure and formation energy", "method": {"name": "r²SCAN", "program": "our DFT code", "known_error": "On magnetic metals in our tests, it missed measured formation enthalpies by 0.08 eV per atom and volumes by 2% on average. Its competing phases and elements may have used any of our builds. Put on one zero, their energies agreed within 0.13 meV per atom in nine of ten, but about one magnetic run in fifty ended in another state."}, "notes": ["A learned potential took the relaxation's first steps, and DFT finished it. No distortion of lower symmetry was looked for, except any that an order of spins or orbitals brings, so the crystal may be unstable against one.", "The values with spin–orbit coupling rest on a further run, with no atom moved and the spins started along c. All the others leave it out. In our tests on six compounds, our DFT code and VASP differed by 0.01 eV per atom on average in the coupling's effect on the formation energy.", "The hull is built from a list of measured and predicted phases of these elements, in the same method. Most of those were relaxed by a learned potential and then loosely by DFT, which in a few left the potential's cell as it was.", "In our tests the cohesive energies of 22 transition metals missed by 0.4 eV per atom on average, and a compound carries its elements' errors in proportion.", "The states at the Fermi level are averaged over about 0.1 eV.", "A label such as V1 counts that element's sites, in the structure's order.", "The formation energy is relative to bcc Nb, bcc V and bcc W.", "Our list of phases has no other structure of this formula, so none was compared.", "r²SCAN can give a metal moments that are too large, or that the real one lacks, and can choose the wrong order."], "caution": "Some of these results are doubtful; see the notes after them.", "structure": {"cell": {"a": 28.283, "b": 4.428, "c": 2.738, "beta": 93.65}, "sites": [["Nb", "4i", 0.4536, 0, 0.6329], ["V", "2a", 0, 0, 0], ["V", "4i", 0.1835, 0, 0.4549], ["W", "4i", 0.0942, 0, 0.7279], ["W", "4i", 0.272, 0, 0.184], ["W", "4i", 0.3606, 0, 0.9094]], "relaxed_in": "r²SCAN", "before_relaxation": {"source": "a calculated one from the Alexandria database", "space_group": "C2/m", "cell": {"a": 28.389, "b": 4.437, "c": 2.765, "beta": 93.69}, "sites": [["Nb", "4i", 0.4537, 0, 0.6361], ["V", "2a", 0, 0, 0], ["V", "4i", 0.1833, 0, 0.4565], ["W", "4i", 0.0939, 0, 0.7308], ["W", "4i", 0.272, 0, 0.1837], ["W", "4i", 0.3606, 0, 0.9071]]}}, "values": {"formation_energy_eV_per_atom": -0.046, "energy_above_hull_meV_per_atom": 40, "cohesive_energy_eV_per_atom": 6.84, "band_gap_eV": 0.0, "states_at_fermi_level_per_eV_per_atom": 0.59, "unenhanced_sommerfeld_coefficient_mJ_per_K2_per_mol_of_atoms": 1.39, "density_g_per_cm3": 13.99, "volume_Å3_per_atom": 15.55, "magnetic_order": "antiferromagnetic", "kind_of_order_is_decided_in_this_method": false, "net_moment_μB_per_formula_unit": 0.0, "formation_energy_with_spin_orbit_eV_per_atom": -0.034, "band_gap_with_spin_orbit_eV": 0.0, "states_at_fermi_level_with_spin_orbit_per_eV_per_atom": 0.61, "dimensions_of_bonding": 3, "is_polar": false, "nearest_neighbours_Å": {"V–W": 2.66, "W–W": 2.66, "Nb–V": 2.73}, "neighbours": {"Nb": "4 V (2 at 2.73 and 2 at 3.15 Å), 4 Nb (2 at 2.74, 1 at 2.77 and 1 at 3.20 Å) and 6 W (3 at 2.75 to 2.78 and 3 at 3.18 to 3.19 Å)", "V1": "8 Nb (4 at 2.73 and 4 at 3.15 Å), 2 V at 2.74 Å and 4 W (2 at 2.81 and 2 at 3.22 Å)", "V2": "12 W (6 at 2.66 to 2.70 and 6 at 3.10 to 3.13 Å) and 2 V at 2.74 Å", "W1": "4 V at 2.68 to 3.22 Å, 6 W (2 at 2.71, 2 at 2.74 and 2 at 3.14 Å) and 4 Nb (2 at 2.75 and 2 at 3.18 Å)", "W2": "6 V (3 at 2.66 to 2.70 and 3 at 3.10 to 3.13 Å) and 8 W (5 at 2.66 to 2.74 and 3 at 3.10 to 3.12 Å)", "W3": "8 W (5 at 2.66 to 2.74 and 3 at 3.10 to 3.14 Å), 4 V (2 at 2.70 and 2 at 3.12 Å) and 2 Nb at 2.78 and 3.19 Å"}, "lowest_mixture_of_other_formulas": [{"formula": "VW2", "space_group": "I4/mmm", "share_of_atoms": 0.584, "formation_energy_eV_per_atom": -0.096, "structure_is_from": "OQMD"}, {"formula": "NbW", "space_group": "Fd-3m", "share_of_atoms": 0.26, "formation_energy_eV_per_atom": -0.058, "structure_is_from": "OQMD"}, {"formula": "Nb2V3W", "space_group": "R-3m", "share_of_atoms": 0.156, "formation_energy_eV_per_atom": -0.089, "structure_is_from": "Alexandria"}], "energy_above_that_mixture_meV_per_atom": 40}, "notes_on_the_results": {"notes": ["The magnetic order is undecided, since the lowest states are too close to rank with confidence."]}, "run_times": {"relaxation_and_ground_state": ["The learned potential PET-OMat, first guess at the structure, which DFT may not use (11 atoms): 11 s on 4 vCPUs (AMD EPYC).", "Our DFT code, r²SCAN single point, 2 runs (11 atoms): 16 s (192 k-points, light settings) and 17 s (50 k-points, spin-polarised) on 4 vCPUs (AMD EPYC).", "Our DFT code, r²SCAN single point, 9 runs (spin-polarised): from 6 s (11 atoms, 192 k-points, light settings) to 41 s (22 atoms, 270 k-points) on 16 vCPUs (AMD EPYC), summing to 2.9 min.", "Our DFT code, r²SCAN relaxation (11 atoms, 216 k-points, spin-polarised, 7 steps): 29 s on 16 vCPUs (AMD EPYC).", "Our DFT code, r²SCAN single point, 5 runs (spin-polarised, light settings): from 61 s (22 atoms, 100 k-points) to 4.2 min (44 atoms, 48 k-points) on 16 vCPUs (AMD EPYC), summing to 12 min.", "Our DFT code, r²SCAN single point with band energies (22 atoms, 270 k-points, bands at 194 k-points, spin-polarised): 81 s on 16 vCPUs (AMD EPYC).", "Our DFT code, r²SCAN single point with density of states (22 atoms, 64 k-points, 512-point k-mesh for the density of states, spin-polarised): 49 s on 16 vCPUs (AMD EPYC).", "Our DFT code, r²SCAN+SOC single point with density of states (22 atoms, 64 k-points, 512-point k-mesh for the density of states): 3.0 min on 16 vCPUs (AMD EPYC).", "Together these used 5.5 vCPU-hours."]}}